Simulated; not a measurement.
{"formula": "Cd2GeO4", "space_group": "Fddd", "property": "relaxed structure and formation energy", "method": {"name": "r²SCAN", "program": "dft", "known_error": "On oxides and halides in our tests, it missed measured formation enthalpies by 0.07 eV per atom and volumes by 1% on average. Its competing phases and elements may have used any of our builds. Put on one zero, their energies agreed within 0.13 meV per atom in nine of ten, but about one magnetic run in fifty ended in another state."}, "notes": ["A learned potential took the relaxation's first steps, and DFT finished it. No distortion of lower symmetry was looked for, except any that an order of spins or orbitals brings, so the crystal may be unstable against one.", "The hull is built from a list of measured and predicted phases of these elements, in the same method. Most of those were relaxed by a learned potential and then loosely by DFT, which in a few left the potential's cell as it was.", "The formation energy is relative to hcp Cd, diamond Ge and O₂ molecules.", "The gap of an oxide of Zn, Cd, In or tetravalent Sn in r²SCAN is often half the real one."], "values": {"formation_energy_eV_per_atom": -1.561, "energy_above_hull_meV_per_atom": 7, "cohesive_energy_eV_per_atom": 4.04, "band_gap_eV": 1.66, "gap_is_direct": false, "least_direct_gap_eV": 1.84, "density_g_per_cm3": 6.46, "volume_Å3_per_atom": 13.27, "magnetic_order": "none", "dimensions_of_bonding": 3, "is_polar": false, "nearest_neighbours_Å": {"Ge–O": 1.76, "Cd–O": 2.2}, "neighbours": {"Cd": "6 O (2 at 2.20, 2 at 2.41 and 2 at 2.43 Å) [distorted CdO₆ trigonal prism]", "Ge": "4 O at 1.76 Å [GeO₄ tetrahedron, angles 99 to 118°]", "O": "1 Ge at 1.76 Å and 3 Cd (1 at 2.20, 1 at 2.41 and 1 at 2.43 Å)"}, "shortest_distances_of_other_pairs_Å": {"Cd–Ge": 3.17, "Cd–Cd": 3.35}, "lowest_mixture_of_other_formulas": [{"formula": "Cd3GeO5", "space_group": "P4/nmm", "share_of_atoms": 0.643, "formation_energy_eV_per_atom": -1.477, "structure_is_by_analogy": true}, {"formula": "CdGeO3", "space_group": "C2/c", "share_of_atoms": 0.357, "formation_energy_eV_per_atom": -1.64, "structure_is_from": "the Materials Project"}], "energy_above_that_mixture_meV_per_atom": -26}, "measured": ["Measured on Cd2GeO4 (olivine, Pnma): density 6.4 g/cm³ (direct density measurement).", "Measured on Cd2GeO4 (amorphous): optical gap 3.4 eV.", "Measured on Cd2GeO4 (Pnma): optical gap 3.15 eV (taken as an indirect transition, at an unstated temperature, from photoelectrolysis spectra).", "Measured on Cd2GeO4 (Pnma): volume 13.54 Å³/atom (diffraction)."], "structure": {"origin_choice": 2, "cell": {"a": 6.176, "b": 10.076, "c": 11.943}, "sites": [["Cd", "16f", 0.125, 0.4396, 0.125], ["Ge", "8a", 0.125, 0.125, 0.125], ["O", "32h", 0.0344, 0.2619, 0.4513]], "relaxed_in": "r²SCAN", "before_relaxation": {"source": "a calculated one from the Alexandria database", "space_group": "Fddd", "origin_choice": 2, "cell": {"a": 6.282, "b": 10.281, "c": 12.081}, "sites": [["Cd", "16f", 0.125, 0.4381, 0.125], ["Ge", "8a", 0.125, 0.125, 0.125], ["O", "32h", 0.0339, 0.2625, 0.4513]]}}, "notes_on_the_results": {"notes": ["Through its 6 O, Cd shares edges with 4 Cd and 1 Ge, and corners with 4 Cd (Cd–O–Cd 130°) and 4 Ge. Through its 4 O, Ge shares edges with 2 Cd, and corners with 8 Cd.", "The crystal lies 7 meV per atom above another structure of this formula, a measured one (COD 1525661) in space group Pnma. That structure has a formation energy of −1.568 eV per atom and 13.7 Å³ per atom, and is listed with 28 atoms in its primitive cell. On its own mesh of k-points, that structure's gap is 1.8 eV in r²SCAN.", "The relaxed crystal is itself among the listed phases, one built by analogy.", "No moments survive from a start with parallel spins.", "The band gap is indirect, from a point near k = (0.58, 0, 0) to Γ. The least direct gap lies at Γ. Here k is in the reciprocal axes of the conventional cell."]}, "run_times": {"relaxation_and_ground_state": ["The learned potential PET-MAD, first guess at the structure, which DFT may not use (14 atoms): 19 s on 4 vCPUs (Intel Xeon).", "r²SCAN single point, 2 runs (14 atoms): 7 s (48 k-points, spin-polarised) and 9 s (192 k-points) on 4 vCPUs (AMD EPYC).", "r²SCAN relaxation (14 atoms, 48 k-points, 5 steps): 7 s on 4 vCPUs (AMD EPYC).", "r²SCAN single point with band energies (14 atoms, 48 k-points, bands at 89 k-points): 9 s on 16 vCPUs (Intel Xeon).", "r²SCAN single point with band energies (14 atoms, 48 k-points, bands at 10 k-points): 11 s on 4 vCPUs (Intel Xeon).", "Together these used 5.9 vCPU-minutes."]}}